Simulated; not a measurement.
{"formula": "Y2Pt5Ga", "space_group": "I4mm", "property": "orbital make-up of the electronic states", "method": {"name": "r²SCAN, with Löwdin's projections of the states", "program": "our DFT code", "known_error": "In our tests on 61 crystals, our DFT code and VASP agreed within 0.05 eV on a centre and 1 point on a share nine times in ten, but another choice of orbitals often changes a share by 10 to 60% of itself, and typically moves a centre by 0.1 eV, or by 0.3 for an early metal's d and 0.7 for a metal's p."}, "notes": ["Our DFT code projects the states on free atoms' orbitals, made orthogonal by Löwdin's method, and our own script averages over energy, so counts and shares are approximate.", "A shell's centre is the mean energy of the middle 80% of its filled states, over all its element's atoms, and its marks are the means around their 10% and 90% points. Its count includes its share of the bonds, so a formally empty shell has one too.", "Energies are from the Fermi level, and states are counted down to −12 eV, or −17 for Y 4d, Ga 4s and Ga 4p. A shell may have gaps between its marks, so its centre is a mean and needn't be a level. Weight in a distant band can pull a mark far out, and the centre too.", "Densities of states are of both spins, and are converged to about 5%, except beside narrow peaks and in dips. Those at the Fermi level are averaged over about 0.1 eV, so beside a steep edge they take in its tail.", "The rest of the states lies in shells that aren't named, such as most elements' outer s, or in no orbital, as between the atoms. Most metals' empty p shells aren't projected on, so their neighbours' counts and shares take in part of that weight.", "The d shell of Y is wide enough to take in part of the neighbours' states, so its weight in the filled states and at the Fermi level can be too high.", "These states are calculated without spin–orbit coupling, which would split Pt 5d."], "values": {"filled_shells": {"Y 4d": {"electrons_per_atom": 2.1, "centre_eV": -3.71, "lower_mark_eV": -6.1, "upper_mark_eV": -1.0}, "Pt 5d": {"electrons_per_atom": 9.0, "centre_eV": -3.51, "lower_mark_eV": -5.3, "upper_mark_eV": -1.7}, "Ga 4s": {"electrons_per_atom": 1.3, "centre_eV": -6.83, "lower_mark_eV": -8.9, "upper_mark_eV": -0.8}, "Ga 4p": {"electrons_per_atom": 2.2, "centre_eV": -3.76, "lower_mark_eV": -6.3, "upper_mark_eV": -0.7}}, "states_at_the_fermi_level_per_eV_per_atom": 0.28, "mean_states_per_eV_per_atom_in_ranges_from_the_fermi_level": {"−1.5 to 0 eV": 0.46, "−0.3 to 0 eV": 0.39, "0 to 0.3 eV": 0.24, "0 to 1.5 eV": 0.44}, "shares_at_the_fermi_level_percent": {"Pt 5d": 38, "Y 4d": 18, "Ga 4p": 14, "Ga 4s": 6, "the rest": 23}, "states_at_the_fermi_level_per_eV_per_atom_of_its_element": {"Y 4d": 0.21, "Pt 5d": 0.17, "Ga 4s": 0.13, "Ga 4p": 0.33}}, "structure": {"cell": {"a": 5.867, "c": 8.314}, "sites": [["Y", "4b", 0, 0.5, 0], ["Pt", "2a", 0, 0, 0.0019], ["Pt", "8c", 0.2392, 0.2392, 0.2557], ["Ga", "2a", 0, 0, 0.5986]], "relaxed_in": "r²SCAN", "starting_structure": "a calculated one from the Alexandria database"}, "ground_state": {"method": "r²SCAN", "program": "our DFT code", "energy_above_hull_meV_per_atom": 106, "magnetic_order": "none"}, "notes_on_the_results": {"notes": ["Within 1.5 eV of the Fermi level the density of states, per eV and atom and averaged over about 0.1 eV, is highest (0.70) at the upper end of that range. Within 1.5 eV of the Fermi level it is lowest (0.23) at +0.20 eV."]}, "run_times": {"this_property": ["Our DFT code, r²SCAN single point with density of states (8 atoms, 9×9×9 k-mesh, 16×16×16 k-mesh for the density of states): 50 s on 16 vCPUs (AMD EPYC)."]}}